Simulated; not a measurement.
{"formula": "C8H6O4", "space_group": "P2_1/c", "property": "spin–orbit splittings at the band edges", "method": {"name": "r²SCAN with spin–orbit coupling", "program": "dft", "known_error": "In our tests on 11 semiconductors with no atom heavier than tellurium, r²SCAN's split-off energies were typically 5% under the measured ones (in Carrier and Wei, arXiv:cond-mat/0403409), while its gaps are usually too narrow, and its spin splittings have had only one test against measurement (Sakano et al., arXiv:1205.3005)."}, "notes": ["The bands, and so the gap, were made self-consistent with spin–orbit coupling, with no atom moved.", "The crystal has an inversion, which with time reversal keeps every level twofold, so no band's spins are split.", "Coordinates of k are in the reciprocal axes of the conventional cell.", "The remaining notes are on the crystal's structure and ground state.", "In a crystal of molecules, the gap in r²SCAN+rVV10 was typically 35 to 45% narrower than by G₀W₀ in our tests."], "values": {"r²SCAN_gap_without_the_coupling_eV": 2.82, "r²SCAN_gap_with_the_coupling_eV": 2.82, "valence_top_at": "zone-boundary point k = (0.5, 0, 0)", "conduction_bottom_at": "near k = (0, 0.31, 0)", "valence_spin_splitting_meV": 0, "valence_spin_splitting_coefficient_α_eV_Å": 0, "conduction_spin_splitting_meV": 0, "conduction_spin_splitting_coefficient_α_eV_Å": 0}, "structure": {"cell": {"a": 6.504, "b": 5.145, "c": 11.285, "beta": 120.21}, "sites": [["C", "4e", 0.0255, 0.0255, 0.3795], ["C", "4e", 0.1193, 0.6855, 0.0948], ["C", "4e", 0.1437, 0.6615, 0.98], ["C", "4e", 0.3909, 0.5308, 0.6128], ["H", "4e", 0.0449, 0.0441, 0.2901], ["H", "4e", 0.3979, 0.1796, 0.1068], ["H", "4e", 0.4318, 0.1165, 0.8245], ["O", "4e", 0.2445, 0.6012, 0.6695], ["O", "4e", 0.2819, 0.6395, 0.4778]], "relaxed_in": "r²SCAN+rVV10", "starting_structure": "a measured one from the Crystallography Open Database"}, "ground_state": {"method": "r²SCAN+rVV10", "program": "dft", "energy_above_hull_meV_per_atom": 347, "magnetic_order": "none"}, "notes_on_the_results": {"notes": ["Without the coupling, neither edge is a threefold level that lies clear of the other bands, so no split-off energy is given."]}, "run_times": {"this_property": ["r²SCAN single point (36 atoms, 32 k-points): 20 s on 4 vCPUs (Intel Xeon).", "r²SCAN single point (36 atoms, 120 k-points): 8 s on 16 vCPUs (AMD EPYC).", "r²SCAN single point with band energies, 3 runs (36 atoms, 32 k-points): from 5 s (bands at 18 k-points) to 9 s (bands at 79 k-points) on 16 vCPUs (AMD EPYC), summing to 19 s.", "r²SCAN+SOC single point with band energies (36 atoms, 32 k-points, with a search for the band edges over many further k-points): 15 s on 16 vCPUs (AMD EPYC).", "Together these used 13 vCPU-minutes."]}}